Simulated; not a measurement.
{"formula": "ScCrZn4", "space_group": "F-43m", "property": "Bader charges", "method": {"name": "r²SCAN, with Bader's analysis of the density", "program": "our DFT code", "known_error": "In our tests on over 100 crystals, our DFT code's and VASP's mean charges of an element differed by 0.01 e in the median, and by about 0.3 e at most, in perchlorates, where our DFT code's match a calculation with all the electrons."}, "notes": ["A Bader charge is not an oxidation state: in a salt it's usually smaller, and in an alloy it also counts how the atoms share the space.", "Our own script averages the atoms' charges, and gives any maximum of the density on a bond between two like atoms of a non-metal or metalloid to those atoms.", "Electrons between the atoms, as in an electride, count as an atom's unless the density has a maximum there.", "The remaining notes are on the crystal's structure and ground state.", "r²SCAN puts the magnetic metals Cr, Fe and Co too low in energy beside many of their compounds, so one that has been made can seem unstable, most of all where that element is among its competing phases.", "r²SCAN can give a metal moments that are too large, or that the real one lacks, and can choose the wrong order."], "values": {"mean_charges_e": {"Sc": 1.5, "Cr": 0.4, "Zn": -0.47}, "mean_basin_volumes_Å3": {"Sc": 11.6, "Cr": 15.7, "Zn": 16.1}}, "structure": {"cell": {"a": 7.155}, "sites": [["Sc", "4a", 0, 0, 0], ["Cr", "4c", 0.25, 0.25, 0.25], ["Zn", "16e", 0.6247, 0.6247, 0.6247]], "relaxed_in": "r²SCAN", "starting_structure": "a calculated one from the Alexandria database"}, "ground_state": {"method": "r²SCAN", "program": "our DFT code", "energy_above_hull_meV_per_atom": 11, "magnetic_order": "ferromagnetic"}, "run_times": {"this_property": ["Our DFT code, r²SCAN single point with Bader charges (6 atoms, 1,024 k-points, spin-polarised): 43 s on 4 vCPUs (Intel Xeon)."]}}